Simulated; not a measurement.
{"formula": "Ca3AuSn3Bi2", "space_group": "P-62m", "property": "electric field gradients and quadrupole couplings", "method": {"name": "r²SCAN+rVV10", "program": "dft", "known_error": "These runs use's own PAW data, which differ from the ground state's."}, "notes": ["Spin–orbit coupling is left out, which can move the gradients at and beside Au, Sn and Bi. In our tests it moved some heavy elements' by next to nothing, and Bi's in Bi₂Se₃ by over half."], "caution": "Some of these results are doubtful; see the notes after them.", "values": {"sites": {"Ca": {"Vzz_1e21_V_per_m2": -0.26, "asymmetry": 0.64, "isotope": "43Ca", "quadrupole_coupling_size_MHz": 0.261, "highest_NQR_line_MHz": 0.054}, "Au": {"Vzz_1e21_V_per_m2": -6.16, "asymmetry": 0.0, "isotope": "197Au", "quadrupole_coupling_size_MHz": 81.5, "highest_NQR_line_MHz": 40.8}, "Sn": {"Vzz_1e21_V_per_m2": 9.49, "asymmetry": 0.87}, "Bi": {"Vzz_1e21_V_per_m2": -63.9, "asymmetry": 0.0, "Vzz_axis": "along c", "isotope": "209Bi", "quadrupole_coupling_size_MHz": 652, "highest_NQR_line_MHz": 109}}}, "structure": {"cell": {"a": 8.172, "c": 4.386}, "sites": [["Ca", "3f", 0.3856, 0, 0], ["Au", "1a", 0, 0, 0], ["Sn", "3g", 0.7681, 0, 0.5], ["Bi", "2d", "1/3", "2/3", 0.5]], "relaxed_in": "r²SCAN+rVV10", "starting_structure": "a calculated one from the Alexandria database"}, "ground_state": {"method": "r²SCAN+rVV10", "program": "dft", "energy_above_hull_meV_per_atom": 77, "magnetic_order": "none"}, "notes_on_the_results": {"notes": ["The gradients are for atoms at rest. Vzz is the tensor's principal value of largest size. A coupling is the size of eQVzz/h, for the isotope's tabulated quadrupole moment Q (Stone, IAEA, INDC(NDS)-0833, 2021, and for Bi arXiv:2503.19488).", "By Löwdin's projections in the DFT code, Bi's p orbital along the axis of Vzz holds 1.46 electrons, and the two across it 1.12 each on average. These counts move charge from anions to cations, so they compare only between sites with like neighbours, and to about 0.03 electron. In our tests such counts followed large changes of a gradient, but not always those of about 10%.", "The gradient at Au is less sure than the known error says. Those of linear gold(I) were 11 to 38% too small, and those of square-planar gold(III) up to 1.9 mm/s off, most of all where the measured one is near zero.", "At Ca, Au and Sn, a coarser mesh of k-points may change the gradient by up to a quarter, or by 0.04 × 10²¹ V/m² where it is small.", "Where the asymmetry is near 1, Vzz's sign and axis say little."]}, "run_times": {"this_property": ["r²SCAN+rVV10 single point with electric field gradients (9 atoms, 1,900 k-points): 84 s on 4 vCPUs (Intel Xeon).", "r²SCAN+rVV10 single point with electric field gradients on a coarser k-mesh as a check (9 atoms, 960 k-points): 80 s on 4 vCPUs (Intel Xeon).", "r²SCAN+rVV10 single point (9 atoms, 396 k-points): 40 s on 4 vCPUs (AMD EPYC).", "Together these used 14 vCPU-minutes."]}}